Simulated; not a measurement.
{"formula": "CsCr4VSe8", "space_group": "P-1", "property": "orbital make-up of the electronic states", "method": {"name": "r²SCAN, with Löwdin's projections of the states", "program": "our DFT code", "known_error": "In our tests on 61 crystals, our DFT code and VASP agreed within 0.05 eV on a centre and 1 point on a share nine times in ten, but another choice of orbitals often changes a share by 10 to 60% of itself, and typically moves a centre by 0.1 eV, or by 0.3 for an early metal's d and 0.7 for a metal's p."}, "notes": ["Our DFT code projects the states on free atoms' orbitals, made orthogonal by Löwdin's method, and our own script averages over energy, so counts and shares are approximate.", "A shell's centre is the mean energy of the middle 80% of its filled states, over all its element's atoms, and its marks are the means around their 10% and 90% points. Its count includes its share of the bonds, so a formally empty shell has one too.", "Energies are from the valence-band top, and states are counted down to −17 eV. A shell may have gaps between its marks, so its centre is a mean and needn't be a level. Weight in a distant band can pull a mark far out, and the centre too.", "The shares of the highest filled and the lowest empty state are means over any states that are degenerate with them. Those within 0.3 eV can differ, since a flatter band nearby can outweigh that state.", "The rest of the states lies in shells that aren't named, such as most elements' outer s, or in no orbital, as between the atoms. Most metals' empty p shells aren't projected on, so their neighbours' counts and shares take in part of that weight.", "The empty d shell of Cs isn't projected on, so the other atoms' shares take in part of that weight.", "These states are calculated without spin–orbit coupling, which would split Cs 5p and Se 4p.", "The remaining notes are on the crystal's structure and ground state.", "r²SCAN can choose the wrong magnetic order, or give one to a crystal that really has none."], "caution": "The crystal's structure or ground state is in some doubt; see the notes after the results.", "values": {"filled_shells": {"Cs 5p": {"electrons_per_atom": 6.0, "centre_eV": -8.96, "lower_mark_eV": -9.6, "upper_mark_eV": -8.5}, "Cr 3d": {"electrons_per_atom": 4.7, "centre_eV": -2.44, "lower_mark_eV": -4.8, "upper_mark_eV": -1.2}, "V 3d": {"electrons_per_atom": 3.6, "centre_eV": -1.83, "lower_mark_eV": -4.7, "upper_mark_eV": -0.3}, "Se 4p": {"electrons_per_atom": 4.7, "centre_eV": -3.08, "lower_mark_eV": -5.0, "upper_mark_eV": -1.2}}, "shares_within_0.3_eV_of_the_valence_band_top_percent": {"Se 4p": 55, "V 3d": 32, "Cr 3d": 10, "the rest": 3}, "shares_within_0.3_eV_of_the_conduction_band_bottom_percent": {"V 3d": 63, "Cr 3d": 17, "Se 4p": 17, "the rest": 4}, "shares_of_the_highest_filled_state_percent": {"Se 4p": 64, "V 3d": 32, "Cr 3d": 2, "the rest": 2}, "shares_of_the_lowest_empty_state_percent": {"V 3d": 58, "Cr 3d": 26, "Se 4p": 9, "the rest": 6}, "other_spins_edge_below_the_valence_band_top_eV": 0.37, "other_spins_edge_above_the_conduction_band_bottom_eV": 0.62, "top_and_bottom_have_opposite_spins": false}, "structure": {"cell": {"a": 3.707, "b": 9.245, "c": 9.632, "alpha": 104.14, "beta": 100.31, "gamma": 90.1}, "sites": [["Cs", "1a", 0, 0, 0], ["Cr", "2i", 0.1638, 0.4815, 0.3188], ["Cr", "2i", 0.2078, 0.8349, 0.4097], ["V", "1e", 0.5, 0.5, 0], ["Se", "2i", 0.0785, 0.6554, 0.1521], ["Se", "2i", 0.2599, 0.3436, 0.5227], ["Se", "2i", 0.323, 0.0117, 0.6562], ["Se", "2i", 0.402, 0.6669, 0.8222]], "relaxed_in": "r²SCAN", "starting_structure": "a calculated one, made by putting other elements into a structure from the Materials Project or the Crystallography Open Database and relaxing it with the learned potential PET-OMat"}, "ground_state": {"method": "r²SCAN", "program": "our DFT code", "energy_above_hull_meV_per_atom": null, "magnetic_order": "ferromagnetic"}, "notes_on_the_results": {"notes": ["The highest energy at which Cs 5p holds most of the states is −8.23 eV, and the next band begins 2.25 eV above that.", "The remaining notes are on the crystal's structure and ground state.", "The crystal's relaxation began in space group C2/m with 14 atoms in the primitive cell, and didn't keep that symmetry.", "Without a U, the gap in r²SCAN of a compound with moments on an open d shell can be several times too narrow.", "The d electrons can settle in several states here, and a plain start needn't reach the lowest. So after a first relaxation and search of the magnetic orders, our DFT code searched for it, on coarse settings and with no symmetry imposed. The r²SCAN structure and order were then found again, starting from that search's orbitals. A lower state may still exist, as in a larger cell. The crystal isn't compared with competing phases, since their orbitals weren't searched in that way."]}, "run_times": {"this_property": ["Our DFT code, r²SCAN single point with density of states (14 atoms, 128 k-points, 630-point k-mesh for the density of states, spin-polarised): 4.2 min on 16 vCPUs (Intel Xeon)."]}}